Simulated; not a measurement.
{"property": "core-level binding energies and their shifts (XPS)", "surface": "bare NiSi(010), in the setting Pnma, whose b is the shortest axis", "species": "CCTBA (dicobalt hexacarbonyl tert-butylacetylene), adsorbed whole. 2 of its C are each bonded to 1 Ni of the surface; 2 of its C are each bonded to 1 Si of the surface; 1 of its O is bonded to 1 Si of the surface. Within the adsorbate 1 Co–C bond opened. Within the slab 8 Ni–Si bonds opened.", "structure_from": "r²SCAN+rVV10 in our DFT code relaxed it, after a search with a learned potential. It's the lowest structure found in which the adsorbate stays whole, and its reactions, which may lead lower, weren't searched for. In that functional it lies at -3.10 eV from the clean slab and the free adsorbate.", "series": ["Core levels after adsorption of CCTBA on bare silicides and aluminides, changing the compound"], "slab": "The slab was cut from the bulk crystal, with 5 atomic layers. The lowest 2 are held at the bulk's places. Its pattern was then repeated in a wider cell. Here its cell has 80 Ni, 80 Si, 12 C, 2 Co, 6 O and 10 H in all, on 2.26 nm², which makes 0.44 of the added species per nm². This five-layer slab takes a (1×2) distortion of up to 0.5 Å, which is calculated and not a measured one, and an adsorbate can change it. The clean face is metastable, as a rearranged form of a slab of 80 atoms lies about 0.1 eV lower in r²SCAN+rVV10.", "definition": "A binding energy is the energy that takes one electron out of that atom's core shell, with the other electrons relaxed and the nuclei held, as in the main line of an X-ray photoelectron spectrum (XPS). It counts from the Fermi level. For a shift from a gas, the clean face's work function is added. A shift is this line less the other, so that a positive one is a higher binding energy. Its initial-state part is the change in the depth of the shell's Kohn–Sham level without a hole, and its final-state part is the rest, which is negative where the hole is better screened. Satellites, multiplets and vibrations are left out.", "method": "Plane-wave PAW DFT in VASP 6.6.1, in r²SCAN, RPBE and PBEsol, all on that one structure, with a cutoff of 450 eV, real-space projectors, Gaussian smearing of 0.15 eV, a shifted 2×2 mesh, and the Coulomb kernel cut off across the vacuum. The PAW files are Ni, Si_GW, C, Co, O and H. Each energy is the difference of two self-consistent total energies, with and without the hole (ΔSCF). The hole is spherical and has no spin, and the rest of the core is frozen. The runs have no spin. The electron goes to the Fermi level. Our own classical correction, for a charge and its mirror image with the calculated dipole, takes out the repulsion of the hole's periodic images. Charges are Bader's, from critic2, and count the hole's own. They're only a rough guide to a shift, since a hole makes its atom's basin swell, and the border between two atoms of one element moves easily. So a species' gain of Bader electrons overstates what the hole draws from the slab, most of all where its atom is bonded to the surface. A bond here is a distance within about 0.4 Å of the sum of two covalent radii.", "scale": "The calculation gives only differences, so each functional is made to match one measured line of each element, which no shift depends on: Co 2p3/2 at 778.06 eV from the Fermi level in CoTe₂ (as given by Shelke et al., 2025); O 1s at 539.9 eV in H2O gas (as given by Ozaki et al., 2016); C 1s at 290.84 eV in CH4 gas (as given by Wang and Chong, 2025); Ni 2p3/2 at 852.8 eV from the Fermi level in NiAl (as given by Hsu et al., 1988); Si 2p3/2 at 107.1 eV in SiH4 gas (our estimate from the 107.3 eV that Ozaki et al., 2016 give for Si 2p, which we take for the doublet's centre).", "known_errors": "Our lab check was on faces of metals, clean and with atoms or small molecules. r²SCAN missed 19 measured shifts of the substrate's own top atoms by 0.07 eV on average, or 20% of their mean size (RPBE by 0.06 eV and PBEsol by 0.06 eV), and by 0.1 at most, and had the right sign in 15 of the 15 of 0.2 eV or more. It missed 34 binding energies by 0.20 eV on average, or 0.05% (RPBE by 0.26 eV and PBEsol by 0.27 eV), and by 0.7 at most. In a change of those from one species or surface to another it missed by 0.29 eV, or 23% of the changes' mean size. That met our own marks. It had no case like this one, with such a species on this sort of substrate, so these values' errors may be larger. A transition metal's own line in a compound is less sure: r²SCAN missed 6 measured shifts of Ti, Cr, Fe and Co between gases by 0.45 eV on average, or 18% (HSE06 by 0.30 eV). The scale of Co and Ni is set in a metallic crystal, and carries over to other materials less well. On such scales r²SCAN's binding energies of gases were off from measurements by -0.1 to +0.1 eV for Sn, -1.2 to -0.3 eV for Ti, -1.1 to -0.3 eV for Cr, +0.3 to +0.4 eV for Fe and +0.2 to +0.9 eV for Co (at most 0.3%), and no other element was tested. A distance between such a line and another element's has that error too, and shifts between like compounds should be surer. On the molecules by which we chose the PAW files, r²SCAN's shifts differed on average from those of all-electron PySCF, whose whole core relaxes, by 0.04 eV for Co (5%; 2 molecules; 0.17 eV in the final-state part alone), 0.03 eV for O (2%; 8 molecules; 0.05 eV in the final-state part alone), 0.05 eV for C (1%; 10 molecules; 0.03 eV in the final-state part alone), 0.08 eV for Ni (8%; 3 molecules; 0.23 eV in the final-state part alone) and 0.18 eV for Si (7%; 6 molecules; 0.11 eV in the final-state part alone). In tests on Al, Cu or Ru, a line moved by 0.02 eV on average and 0.07 at most with the holes twice as far apart, at the same coverage (6 holes, in PBEsol); by 0.01 eV on average and 0.02 at most with a finer k-mesh (6 holes, in PBEsol); by 0.04 eV on average and 0.14 at most with a cutoff of 600 eV and exact projectors (6 holes, in r²SCAN). At the top of a tall species the holes' distance moved one by 0.11 eV. No thicker slab of a metal was tested. No shift of a surface species from a free molecule was checked against measurements, and such a one also has the error of the face's vacuum level. The lines are for this coverage, and include the field of the species in the other cells. In three PBEsol tests outside metals, a quarter of the coverage moved a line by 0.14 to 0.37 eV, or 14 to 27% of the species' change to the vacuum level. A line also depends on its structure: bonds 0.02 Å shorter moved one molecule's Hf 4f by 0.22 eV.", "doubts_on_the_structure": ["It counts as whole, but has 1 Co–C bond stretched by over 18%, and so has gone part of the way to a reaction."], "not_calculated": "The lines of 3 further sorts of atom in or beside the species.", "substrate": {"about": "Its own lines are of a hole in a supercell of 96 atoms of the bulk crystal, at the slab's calculated lattice. The scales' crystals have lattices of their own, so even a pure metal's line can differ a little from the one that sets its scale.", "binding_energy_eV": {"Ni 2p3/2": {"r²SCAN": 853.74, "RPBE": 853.68, "PBEsol": 853.66}, "Si 2p3/2": {"r²SCAN": 99.57, "RPBE": 99.68, "PBEsol": 99.77}}, "clean_face's_work_function_eV": {"r²SCAN": 4.72, "RPBE": 4.54, "PBEsol": 4.73}, "work_function_with_the_species_in_r²SCAN_eV": 5.03}, "lines": [{"line": "Co 2p3/2", "atom": "Co1", "which_is": "Co in CCTBA, bonded to 5 C and Co", "atoms_like_it_with_itself": 1, "bond_lengths_ang": {"C": [1.74, 1.83, 1.89, 2.08, 2.13], "Co": [2.61]}, "height_over_the_clean_face's_outermost_heavy_atom_ang": 2.3, "binding_energy_eV": {"r²SCAN": 779.34, "RPBE": 779.37, "PBEsol": 779.38}, "shifts": [{"from": "free CCTBA's Co bonded to 5 C and Co", "eV": {"r²SCAN": -2.78, "RPBE": -2.8, "PBEsol": -2.73}, "initial-state_part_in_r²SCAN_eV": -0.67, "final-state_part_in_r²SCAN_eV": -2.11}], "in_r²SCAN": {"bader_charge_without_and_with_the_hole_e": [0.54, 0.39], "species'_gain_of_bader_electrons_with_the_hole": 0.87, "correction_for_the_hole's_images_already_included_eV": 0.0}}, {"line": "O 1s", "atom": "O2", "which_is": "O in CCTBA, bonded to C, and to Si of the surface", "atoms_like_it_with_itself": 1, "bond_lengths_ang": {"C": [1.27], "surface Si": [1.78]}, "height_over_the_clean_face's_outermost_heavy_atom_ang": 1.5, "binding_energy_eV": {"r²SCAN": 532.37, "RPBE": 532.31, "PBEsol": 532.47}, "shifts": [{"from": "free CCTBA's O bonded to C", "eV": {"r²SCAN": -2.43, "RPBE": -2.46, "PBEsol": -2.35}, "initial-state_part_in_r²SCAN_eV": -0.08, "final-state_part_in_r²SCAN_eV": -2.35}], "in_r²SCAN": {"bader_charge_without_and_with_the_hole_e": [-1.39, -0.87], "species'_gain_of_bader_electrons_with_the_hole": 0.7, "correction_for_the_hole's_images_already_included_eV": 0.0}}, {"line": "C 1s", "atom": "C3", "which_is": "C in CCTBA, bonded to O and Co, and to Ni of the surface", "atoms_like_it_with_itself": 2, "bond_lengths_ang": {"O": [1.18], "Co": [1.83], "surface Ni": [1.98]}, "height_over_the_clean_face's_outermost_heavy_atom_ang": 1.9, "binding_energy_eV": {"r²SCAN": 285.65, "RPBE": 285.58, "PBEsol": 285.8}, "shifts": [{"from": "free CCTBA's C bonded to O and Co (the mean of 6 such atoms, at 293.23 eV in r²SCAN, which lie from 293.15 to 293.38)", "eV": {"r²SCAN": -2.86, "RPBE": -2.78, "PBEsol": -2.71}, "initial-state_part_in_r²SCAN_eV": -0.13, "final-state_part_in_r²SCAN_eV": -2.73}], "in_r²SCAN": {"bader_charge_without_and_with_the_hole_e": [0.76, 0.06], "species'_gain_of_bader_electrons_with_the_hole": 0.95, "range_of_the_like_atoms'_initial-state_shifts_from_this_one_eV": [0.0, 0.3], "correction_for_the_hole's_images_already_included_eV": 0.0}}, {"line": "Co 2p3/2", "atom": "Co4", "which_is": "Co in CCTBA, bonded to 4 C and Co", "atoms_like_it_with_itself": 1, "bond_lengths_ang": {"C": [1.74, 1.75, 1.79, 2.03], "Co": [2.61]}, "height_over_the_clean_face's_outermost_heavy_atom_ang": 2.5, "binding_energy_eV": {"r²SCAN": 779.78, "RPBE": 779.78, "PBEsol": 779.78}, "shifts": [{"from": "free CCTBA's Co bonded to 5 C and Co", "eV": {"r²SCAN": -2.39, "RPBE": -2.44, "PBEsol": -2.38}, "initial-state_part_in_r²SCAN_eV": -0.24, "final-state_part_in_r²SCAN_eV": -2.15}], "in_r²SCAN": {"bader_charge_without_and_with_the_hole_e": [0.53, 0.37], "species'_gain_of_bader_electrons_with_the_hole": 0.88, "correction_for_the_hole's_images_already_included_eV": 0.0}}, {"line": "C 1s", "atom": "C5", "which_is": "C in CCTBA, bonded to H, C and Co, and to Si of the surface", "atoms_like_it_with_itself": 1, "bond_lengths_ang": {"H": [1.1], "C": [1.39], "Co": [2.13], "surface Si": [1.84]}, "height_over_the_clean_face's_outermost_heavy_atom_ang": 1.7, "binding_energy_eV": {"r²SCAN": 282.91, "RPBE": 282.98, "PBEsol": 283.12}, "shifts": [{"from": "free CCTBA's C bonded to H, C and 2 Co", "eV": {"r²SCAN": -2.56, "RPBE": -2.58, "PBEsol": -2.52}, "initial-state_part_in_r²SCAN_eV": -0.67, "final-state_part_in_r²SCAN_eV": -1.89}], "in_r²SCAN": {"bader_charge_without_and_with_the_hole_e": [-0.95, -1.57], "species'_gain_of_bader_electrons_with_the_hole": 0.75, "correction_for_the_hole's_images_already_included_eV": 0.0}}, {"line": "C 1s", "atom": "C6", "which_is": "C in CCTBA, bonded to O and Co, and to Si of the surface", "atoms_like_it_with_itself": 1, "bond_lengths_ang": {"O": [1.19], "Co": [1.89], "surface Si": [2.03]}, "height_over_the_clean_face's_outermost_heavy_atom_ang": 2.0, "binding_energy_eV": {"r²SCAN": 285.24, "RPBE": 285.17, "PBEsol": 285.39}, "shifts": [{"from": "free CCTBA's C bonded to O and Co (the mean of 6 such atoms, at 293.23 eV in r²SCAN, which lie from 293.15 to 293.38)", "eV": {"r²SCAN": -3.27, "RPBE": -3.18, "PBEsol": -3.12}, "initial-state_part_in_r²SCAN_eV": -0.49, "final-state_part_in_r²SCAN_eV": -2.78}], "in_r²SCAN": {"bader_charge_without_and_with_the_hole_e": [0.44, -0.2], "species'_gain_of_bader_electrons_with_the_hole": 0.91, "correction_for_the_hole's_images_already_included_eV": 0.0}}, {"line": "O 1s", "atom": "O7", "which_is": "O in CCTBA, bonded to C", "atoms_like_it_with_itself": 2, "bond_lengths_ang": {"C": [1.19]}, "height_over_the_clean_face's_outermost_heavy_atom_ang": 2.7, "binding_energy_eV": {"r²SCAN": 530.76, "RPBE": 530.77, "PBEsol": 530.88}, "shifts": [{"from": "free CCTBA's O bonded to C", "eV": {"r²SCAN": -4.04, "RPBE": -4.0, "PBEsol": -3.93}, "initial-state_part_in_r²SCAN_eV": -1.33, "final-state_part_in_r²SCAN_eV": -2.71}], "in_r²SCAN": {"bader_charge_without_and_with_the_hole_e": [-1.13, -0.74], "species'_gain_of_bader_electrons_with_the_hole": 0.85, "range_of_the_like_atoms'_initial-state_shifts_from_this_one_eV": [0.0, 0.39], "correction_for_the_hole's_images_already_included_eV": 0.0}}, {"line": "O 1s", "atom": "O8", "which_is": "O in CCTBA, bonded to C", "atoms_like_it_with_itself": 3, "bond_lengths_ang": {"C": [1.14]}, "height_over_the_clean_face's_outermost_heavy_atom_ang": 5.0, "doubt": "The hole draws much of an electron from the slab, although it lies over 4 Å above the surface. That state may be weak in a spectrum, whose main line would then lie higher.", "binding_energy_eV": {"r²SCAN": 532.79, "RPBE": 532.7, "PBEsol": 532.79}, "shifts": [{"from": "free CCTBA's O bonded to C", "eV": {"r²SCAN": -2.01, "RPBE": -2.07, "PBEsol": -2.02}, "initial-state_part_in_r²SCAN_eV": -0.18, "final-state_part_in_r²SCAN_eV": -1.83}], "in_r²SCAN": {"bader_charge_without_and_with_the_hole_e": [-1.14, -0.71], "species'_gain_of_bader_electrons_with_the_hole": 0.82, "range_of_the_like_atoms'_initial-state_shifts_from_this_one_eV": [-0.05, 0.06], "correction_for_the_hole's_images_already_included_eV": -0.02}}, {"line": "C 1s", "atom": "C9", "which_is": "C in CCTBA, bonded to 2 C and 2 Co", "atoms_like_it_with_itself": 1, "bond_lengths_ang": {"C": [1.39, 1.53], "Co": [2.03, 2.08]}, "height_over_the_clean_face's_outermost_heavy_atom_ang": 2.9, "binding_energy_eV": {"r²SCAN": 283.45, "RPBE": 283.52, "PBEsol": 283.72}, "shifts": [{"from": "free CCTBA's C bonded to 2 C and 2 Co", "eV": {"r²SCAN": -2.15, "RPBE": -2.18, "PBEsol": -2.11}, "initial-state_part_in_r²SCAN_eV": -0.07, "final-state_part_in_r²SCAN_eV": -2.08}], "in_r²SCAN": {"bader_charge_without_and_with_the_hole_e": [-0.21, -1.12], "species'_gain_of_bader_electrons_with_the_hole": 0.79, "correction_for_the_hole's_images_already_included_eV": -0.01}}, {"line": "Ni 2p3/2", "atom": "Ni10", "which_is": "surface Ni bonded to 4 Si, and to C of the species", "atoms_like_it_with_itself": 2, "bond_lengths_ang": {"Si": [2.34, 2.34, 2.39, 2.43], "species C": [1.98]}, "height_over_the_clean_face's_outermost_heavy_atom_ang": 0.3, "binding_energy_eV": {"r²SCAN": 853.27, "RPBE": 853.22, "PBEsol": 853.22}, "shifts": [{"from": "the substrate's own line", "eV": {"r²SCAN": -0.47, "RPBE": -0.45, "PBEsol": -0.44}, "initial-state_part_in_r²SCAN_eV": -0.38, "final-state_part_in_r²SCAN_eV": -0.09}], "in_r²SCAN": {"bader_charge_without_and_with_the_hole_e": [-0.18, 0.1], "range_of_the_like_atoms'_initial-state_shifts_from_this_one_eV": [0.0, 0.29], "correction_for_the_hole's_images_already_included_eV": 0.0}}, {"line": "Si 2p3/2", "atom": "Si11", "which_is": "surface Si bonded to 4 Ni and Si, and to O of the species", "atoms_like_it_with_itself": 1, "bond_lengths_ang": {"Ni": [2.24, 2.25, 2.32, 2.35], "Si": [2.59], "species O": [1.78]}, "height_over_the_clean_face's_outermost_heavy_atom_ang": 0.0, "binding_energy_eV": {"r²SCAN": 99.92, "RPBE": 99.98, "PBEsol": 100.07}, "shifts": [{"from": "the substrate's own line", "eV": {"r²SCAN": 0.36, "RPBE": 0.3, "PBEsol": 0.3}, "initial-state_part_in_r²SCAN_eV": 0.26, "final-state_part_in_r²SCAN_eV": 0.1}], "in_r²SCAN": {"bader_charge_without_and_with_the_hole_e": [1.05, 0.33], "correction_for_the_hole's_images_already_included_eV": 0.0}}, {"line": "Si 2p3/2", "atom": "Si12", "which_is": "surface Si bonded to 4 Ni and Si, and to C of the species", "atoms_like_it_with_itself": 2, "bond_lengths_ang": {"Ni": [2.34, 2.35, 2.37, 2.45], "Si": [2.59], "species C": [1.84]}, "height_over_the_clean_face's_outermost_heavy_atom_ang": 0.2, "binding_energy_eV": {"r²SCAN": 99.37, "RPBE": 99.47, "PBEsol": 99.56}, "shifts": [{"from": "the substrate's own line", "eV": {"r²SCAN": -0.2, "RPBE": -0.21, "PBEsol": -0.2}, "initial-state_part_in_r²SCAN_eV": -0.37, "final-state_part_in_r²SCAN_eV": 0.17}], "in_r²SCAN": {"bader_charge_without_and_with_the_hole_e": [1.02, 0.2], "range_of_the_like_atoms'_initial-state_shifts_from_this_one_eV": [0.0, 0.07], "correction_for_the_hole's_images_already_included_eV": 0.0}}], "agreement_of_the_functionals": {"shifts_whose_sign_they_agree_on": 12, "shifts_whose_sign_they_disagree_on": 0, "their_mean_span": "0.08 eV, or 4% of the shifts' mean size"}, "clean_face's_top_atoms'_binding_energies_in_r²SCAN_eV": ["Si bonded to 4 Ni and Si, 0.0 Å deep: 98.99", "Ni bonded to 4 Si, 0.0 Å deep: 852.90", "Si bonded to 5 Ni, 0.0 Å deep: 99.49", "Ni bonded to 5 Si, 0.1 Å deep: 852.82", "Ni bonded to 6 Si, 1.4 Å deep: 853.49", "Si bonded to 6 Ni and Si, 1.7 Å deep: 99.35", "Ni bonded to 6 Si, 2.0 Å deep: 853.55"], "structure": {"about": "In Å, with z along the outward normal. The atoms with lines are numbered, and the rest of the species and the slab's nearest atoms follow.", "cell_ang": [[15.057, 0.0, 0.0], [-1.294, 15.001, 0.0], [0.0, 0.0, 23.0]], "atoms": ["Co1 0.00 0.00 0.00", "O2 2.19 -4.27 -0.84", "C3 1.78 0.04 -0.38", "Co4 0.04 -2.61 0.16", "C5 -1.92 -0.69 -0.59", "C6 -0.48 1.80 -0.32", "O7 -0.53 2.73 0.42", "O8 0.67 0.76 2.69", "C9 -1.49 -1.33 0.57", "Ni10 1.25 -0.98 -2.00", "Si11 2.92 -4.86 -2.34", "Si12 -1.08 -1.15 -2.16", "C -3.60 -2.15 1.53", "C -2.35 -1.30 1.83", "C -2.83 0.13 2.15", "C -1.64 -1.86 3.07", "C 1.20 -2.38 1.44", "O 1.98 -2.34 2.28", "C 1.13 -3.56 -0.89", "C -0.93 -3.96 0.68", "O -1.46 -4.90 1.07", "C 0.35 0.44 1.65", "O 2.83 0.31 0.09", "H -4.23 -2.21 2.42", "H -3.34 -3.17 1.24", "H -4.19 -1.71 0.73", "H -3.37 0.58 1.31", "H -3.53 0.09 2.99", "H -2.01 0.79 2.43", "H -1.38 -2.91 2.94", "H -0.74 -1.31 3.31", "H -2.31 -1.79 3.93", "H -2.75 0.02 -0.57", "Ni -0.09 -3.28 -2.26", "Si -1.00 2.19 -2.24", "Ni 5.14 -4.54 -2.44", "Ni 3.88 -6.89 -2.49", "Ni 1.27 -4.67 -3.96", "Si 1.33 -2.39 -3.87", "Ni 3.49 -3.26 -3.97", "Ni -0.62 0.48 -3.82", "Si 3.50 -1.73 -2.32", "Si 1.63 0.59 -3.81", "Ni -2.80 -0.91 -3.88", "Ni 3.31 0.56 -2.37", "Ni -4.39 0.69 -2.40", "Si 2.25 -6.76 -3.96", "Si -1.77 -3.00 -3.83", "Si -0.35 -5.59 -2.42", "Si -4.54 -1.53 -2.40", "Si 5.44 -6.17 -3.92", "Si 2.85 -4.82 -5.63", "Si 2.34 2.66 -2.36", "Ni -0.95 4.48 -2.41", "Si -1.26 -1.04 -5.58", "Si -2.80 1.33 -3.86", "Ni -2.39 -4.65 -2.44"]}, "run_times": ["the ground state of a slab in VASP, in PBEsol and then RPBE and then r²SCAN (190 atoms): 2,033 s on 32 vCPUs (AMD EPYC).", "a core hole of a slab in VASP, in PBEsol and then RPBE and then r²SCAN, 12 runs (190 atoms): 1,771 to 5,096 s each on 32 vCPUs (AMD EPYC, Intel Xeon)."]}